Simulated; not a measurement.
{"formula": "BaGeF6", "space_group": "R-3m", "property": "point defect", "of": {"defect": "K on Ba's site"}, "method": {"name": "HSE06 supercell at one k-point, with the atoms held where r²SCAN left them after a search in PBEsol, and corrected for its size", "program": "VASP 6.6.1, with our DFT code for the band gap and the permittivities, and pydefect 0.10.1 for the correction", "known_error": "Only two deep acceptors' levels were checked, which were 0.06 and 0.13 eV deeper than measured; it binds localised holes less deeply than our study in r²SCAN, by up to 2 eV in the widest gaps."}, "notes": ["Charges from +1 to −1 were calculated, in a supercell of 64 atoms whose images lie 9.7 Å apart. There, at one mean-value k-point, away from Γ, VASP relaxed eight defect structures with PBEsol, and then, with r²SCAN, the best at each charge that the defect held. A relaxation stops, often at its first step in the second functional, once it is predicted to gain under 4 meV more in the first or 8 meV in the second, and that gain is counted. One that runs out of steps may have up to 50 meV left. The size correction (after Kumagai and Oba) uses a static permittivity of 7.4 to 7.7 by axis.", "Only the nearest neighbours are listed, so longer bonds may be left out.", "The remaining notes are on the crystal's structure and ground state.", "The gap of a halide in r²SCAN is typically 25 to 35% too narrow, by our tests."], "caution": "Some of these results are doubtful; see the notes after them.", "structure": {"cell": {"a": 7.341, "c": 7.107}, "sites": [["Ba", "3a", 0, 0, 0], ["Ge", "3b", 0, 0, 0.5], ["F", "18h", 0.1137, 0.8863, 0.6515]], "relaxed_in": "r²SCAN", "starting_structure": "a measured one from the Crystallography Open Database"}, "values": {"host_band_gap_eV": 8.56, "stable_charges": [0, -1], "further_charges_may_be_stable": true, "transition_levels": [{"charges": "0/-1", "above_valence_band_eV": null, "below_conduction_band_eV": null}]}, "ground_state": {"method": "r²SCAN", "program": "our DFT code", "energy_above_hull_meV_per_atom": 0, "magnetic_order": "none"}, "notes_on_the_results": {"notes": ["VASP then ran HSE06 on two of the defect's structures and on the perfect cell, with the atoms held. Those are the states that were stable in r²SCAN or might become so, and the hybrid hasn't tested any other charge. The valence-band top is the perfect cell's highest level, moved by r²SCAN's step from its k-point to the true top, and the gap of 8.6 eV is HSE06's by our DFT code.", "As the Fermi level rises through the gap, the defect's charge goes from 0 to −1. (0/−1) isn't settled: at a charge of 0, the study in r²SCAN, with self-interaction taken out, traps its hole, and the hybrid binds it less than that study does, and by under 0.6 eV if at all, on a structure from that study. It isn't known whether the defect can turn positive.", "Counting from the valence-band top, the study from r²SCAN's energies, in the same gap, has (0/−1) at 2.03 eV. That study's energy at a charge of 0 isn't plain r²SCAN's, whose self-interaction tends to spread a carrier. The trapped hole's energy is taken from its orbital, as calculated in the same structure without that carrier.", "At a charge of −1, it has 12 F at 2.82 to 2.96 Å, where Ba had 12 F at 2.79 to 2.87 Å.", "With self-interaction taken out, the study in r²SCAN traps a hole 2.03 eV from the valence-band top, at a charge of 0. Methods can differ by half an eV or more on such a carrier, even on one structure.", "These further numbers aren't settled. A state at a charge of 0 isn't counted, since a carrier is bound less than in r²SCAN with its self-interaction taken out. If it is counted, then by HSE06's own states, at 0 and −1, (0/−1) lies 0.40 eV above the valence-band top.", "No starting structure put a second hole into the first one's distortion, so a state with two may lie lower than any here, which would deepen its level or add one.", "HSE06 often makes so wide a gap too narrow, by a few tenths of an eV or, in the widest, by over 2 eV, so levels may lie further from one edge or both than is given, and one just inside the true gap may be missed."]}, "run_times": {"this_property": ["Our DFT code, r²SCAN single point (8 atoms, 100 k-points): 8 s on 4 vCPUs (AMD EPYC).", "Our DFT code, HSE06 single point (8 atoms, 54 k-points): 12 s on 16 vCPUs (AMD EPYC).", "Our DFT code, r²SCAN single point with band energies (8 atoms, 160 k-points, bands at 4 k-points): 9 s on 4 vCPUs (AMD EPYC).", "Our DFT code, r²SCAN DFPT Γ-point phonons, permittivity and Born charges with their ground state (8 atoms, 100 k-points, further k-points of its own for the field's response): 12 s on 16 vCPUs (AMD EPYC).", "pydefect, finite-size charge corrections, 15 runs: 2 to 3 s each on 4 vCPUs (AMD EPYC), summing to 41 s.", "Its runs, timed or not, include those on the perfect crystal, and the semilocal search for the defect's structures."]}}